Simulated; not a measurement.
{"formula": "Mg2PdSi", "space_group": "R3m", "property": "relaxed structure and formation energy", "method": {"name": "r²SCAN", "program": "dft", "known_error": "On alloys and other crystals with few anions or none in our tests, it missed measured formation enthalpies by 0.05 eV per atom and volumes by 1.5% on average. Its competing phases and elements may have used any of our builds. Put on one zero, their energies agreed within 0.13 meV per atom in nine of ten, but about one magnetic run in fifty ended in another state."}, "notes": ["A learned potential took the relaxation's first steps, and DFT finished it. No distortion of lower symmetry was looked for, except any that an order of spins or orbitals brings, so the crystal may be unstable against one.", "The hull is built from a list of measured and predicted phases of these elements, in the same method. Most of those were relaxed by a learned potential and then loosely by DFT, which in a few left the potential's cell as it was.", "In our tests the cohesive energies of 22 transition metals missed by 0.4 eV per atom on average, and a compound carries its elements' errors in proportion.", "The states at the Fermi level are averaged over about 0.1 eV.", "A label such as Mg1 counts that element's sites, in the structure's order.", "The formation energy is relative to hcp Mg, fcc Pd (ferromagnetic in r²SCAN, unlike the real metal; the moments lower that metal by about 10 meV per Pd atom) and diamond Si."], "structure": {"cell": {"a": 4.279, "c": 13.334}, "sites": [["Mg", "3a", 0, 0, 0], ["Mg", "3a", 0, 0, 0.2125], ["Pd", "3a", 0, 0, 0.4238], ["Si", "3a", 0, 0, 0.7812]], "relaxed_in": "r²SCAN", "before_relaxation": {"source": "a calculated one from the Alexandria database", "space_group": "R3m", "cell": {"a": 4.312, "c": 13.333}, "sites": [["Mg", "3a", 0, 0, 0], ["Mg", "3a", 0, 0, 0.2143], ["Pd", "3a", 0, 0, 0.4262], ["Si", "3a", 0, 0, 0.781]]}}, "values": {"formation_energy_eV_per_atom": -0.429, "energy_above_hull_meV_per_atom": 51, "cohesive_energy_eV_per_atom": 3.48, "band_gap_eV": 0.0, "states_at_fermi_level_per_eV_per_atom": 0.26, "unenhanced_sommerfeld_coefficient_mJ_per_K2_per_mol_of_atoms": 0.62, "density_g_per_cm3": 4.31, "volume_Å3_per_atom": 17.62, "magnetic_order": "none", "dimensions_of_bonding": 3, "is_polar": true, "nearest_neighbours_Å": {"Pd–Si": 2.49, "Mg–Pd": 2.75, "Mg–Si": 2.79}, "neighbours": {"Mg1": "3 Pd at 2.75 Å, 4 Mg (1 at 2.83 and 3 at 2.95 Å) and 4 Si (3 at 2.90 and 1 at 2.92 Å)", "Mg2": "3 Si at 2.79 Å, 4 Pd (1 at 2.82 and 3 at 2.96 Å) and 4 Mg (1 at 2.83 and 3 at 2.95 Å)", "Pd": "3 Si at 2.49 Å and 7 Mg (3 at 2.75, 1 at 2.82 and 3 at 2.96 Å)", "Si": "3 Pd at 2.49 Å and 7 Mg (3 at 2.79, 3 at 2.90 and 1 at 2.92 Å)"}, "lowest_mixture_of_other_formulas": [{"formula": "Mg4Pd4Si3", "space_group": "C2/c", "share_of_atoms": 0.55, "formation_energy_eV_per_atom": -0.617, "structure_is_by_analogy": true}, {"formula": "Mg2Si", "space_group": "Fm-3m", "share_of_atoms": 0.3, "formation_energy_eV_per_atom": -0.204, "structure_is_from": "the Materials Project"}, {"formula": "Mg2Pd", "space_group": "Fd-3m", "share_of_atoms": 0.15, "formation_energy_eV_per_atom": -0.528, "structure_is_from": "the Materials Project"}], "energy_above_that_mixture_meV_per_atom": 51}, "notes_on_the_results": {"notes": ["Another structure of this formula, one built by analogy with a form of Mg₂PtSi, in space group P6_3/mmc, lies 12 meV per atom below the crystal. That structure has a formation energy of −0.441 eV per atom and 17.1 Å³ per atom, and is listed with 8 atoms in its primitive cell. On its own mesh of k-points, that structure's gap is zero in r²SCAN.", "No moments survive from a start with parallel spins."]}, "run_times": {"relaxation_and_ground_state": ["The learned potential PET-MAD, first guess at the structure, which DFT may not use (4 atoms): 15 s on 4 vCPUs (AMD EPYC).", "r²SCAN single point, 3 runs (4 atoms): from 8 s (162 k-points, spin-polarised) to 11 s (448 k-points, spin-polarised, light settings) on 4 vCPUs, summing to 27 s.", "r²SCAN relaxation (4 atoms, 675 k-points, 5 steps): 15 s on 4 vCPUs (Intel Xeon).", "r²SCAN relaxation (4 atoms, 3,125 k-points, 5 steps): 10 s on 16 vCPUs (AMD EPYC).", "r²SCAN single point with band energies (4 atoms, 675 k-points, bands at 292 k-points): 21 s on 4 vCPUs (Intel Xeon).", "Together these used 7.9 vCPU-minutes."]}}